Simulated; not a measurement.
{"formula": "Pb2B2O5", "space_group": "P1", "property": "point defect", "of": {"defect": "Tl on Pb's site", "site": ["Pb", "1a", 0.566, 0.9541, 0.8559]}, "method": {"name": "HSE06 supercell at one k-point, with the atoms held where r²SCAN left them after a search in PBEsol, and corrected for its size", "program": "VASP 6.6.1, with our DFT code for the band gap and the permittivities, and pydefect 0.10.1 for the correction"}, "notes": ["Charges from +1 to −1 were calculated, in a supercell of 108 atoms whose images lie 11.7 Å apart. There, at one mean-value k-point, away from Γ, VASP relaxed ten defect structures with PBEsol, and then, with r²SCAN, the best at each charge that the defect held. A relaxation stops, often at its first step in the second functional, once it is predicted to gain under 4 meV more in the first or 8 meV in the second, and that gain is counted. One that runs out of steps may have up to 50 meV left. The size correction (after Kumagai and Oba) uses a static permittivity of 10.8 to 16.0 by axis. Of three sites it is on the one that is lowest at a charge of −1, by 0.04 and 0.04 eV in PBEsol. Its other charges were started only there, and on another site its levels may differ. Of the six sites that Pb has, only three were calculated.", "Spin–orbit coupling is left out, and could move a level in the 6p shell of Tl by half an eV or more, though hardly one in its 6s shell.", "Only the nearest neighbours are listed, so longer bonds may be left out.", "The remaining notes are on the crystal's structure and ground state.", "The gap in r²SCAN is typically 20 to 30% too narrow, by our tests.", "With spin–orbit coupling a gap in r²SCAN is usually too narrow, so it needn't be nearer the real one than the gap without."], "caution": "Some of these results are doubtful; see the notes after them.", "values": {"host_band_gap_eV": 3.76, "stable_charges": [1, 0, -1], "transition_levels": [{"charges": "+1/0", "above_valence_band_eV": 0.88, "below_conduction_band_eV": 2.89}, {"charges": "0/-1", "above_valence_band_eV": 0.88, "below_conduction_band_eV": 2.88}]}, "structure": {"cell": {"a": 6.999, "b": 7.243, "c": 7.843, "alpha": 76.39, "beta": 76.63, "gamma": 73.66}, "sites": [["Pb", "1a", 0, 0, 0], ["Pb", "1a", 0.0168, 0.0841, 0.4871], ["Pb", "1a", 0.1926, 0.5564, 0.328], ["Pb", "1a", 0.566, 0.9541, 0.8559], ["Pb", "1a", 0.6642, 0.4707, 0.6621], ["Pb", "1a", 0.7514, 0.4872, 0.1711], ["B", "1a", 0.0431, 0.6396, 0.7983], ["B", "1a", 0.1895, 0.3099, 0.6991], ["B", "1a", 0.2023, 0.3453, 0.0069], ["B", "1a", 0.4906, 0.8596, 0.3942], ["B", "1a", 0.5234, 0.1634, 0.1583], ["B", "1a", 0.53, 0.1572, 0.4825], ["O", "1a", 0.0334, 0.2586, 0.0983], ["O", "1a", 0.0455, 0.1889, 0.7305], ["O", "1a", 0.0782, 0.5215, 0.6735], ["O", "1a", 0.117, 0.562, 0.9557], ["O", "1a", 0.305, 0.266, 0.8427], ["O", "1a", 0.3255, 0.2877, 0.5236], ["O", "1a", 0.3445, 0.3235, 0.1262], ["O", "1a", 0.4699, 0.9702, 0.2272], ["O", "1a", 0.4866, 0.6675, 0.4335], ["O", "1a", 0.5153, 0.9504, 0.5223], ["O", "1a", 0.614, 0.2102, 0.2933], ["O", "1a", 0.6627, 0.1712, 0.5965], ["O", "1a", 0.6709, 0.1463, 0.9938], ["O", "1a", 0.9023, 0.4318, 0.407], ["O", "1a", 0.9314, 0.8271, 0.7695]], "relaxed_in": "r²SCAN", "starting_structure": "a calculated one from the Materials Project"}, "ground_state": {"method": "r²SCAN", "program": "our DFT code", "energy_above_hull_meV_per_atom": 0, "magnetic_order": "none"}, "notes_on_the_results": {"notes": ["VASP then ran HSE06 on three of the defect's structures and on the perfect cell, with the atoms held. Those are the states that were stable in r²SCAN or might become so, and the hybrid hasn't tested any other charge. The valence-band top is the perfect cell's highest level, moved by r²SCAN's step from its k-point to the true top, and the gap of 3.8 eV is HSE06's by our DFT code. These values leave out spin–orbit coupling, which narrows the ground state's gap by 0.14 eV.", "As the Fermi level rises through the gap, the defect's charge goes from +1 to 0, then −1. (+1/0) lies 0.88 eV above the valence-band top and 2.89 eV below the conduction-band bottom. (0/−1) lies 0.88 eV above the valence-band top and 2.88 eV below the conduction-band bottom.", "Counting from the valence-band top, the study from r²SCAN's energies, in the same gap, has (+1/0) at 0.78 eV; (0/−1) at 0.98 eV.", "At a charge of −1, it has 6 O at 2.61 to 2.85 Å and 2 B at 3.12 to 3.16 Å, where Pb had 6 O at 2.30 to 2.86 Å and 2 B at 2.98 to 3.02 Å, and lies 0.3 Å off the site. At a charge of 0, with one unpaired electron and 42% of the atoms' spin on one Tl, it has 5 O at 2.31 to 2.72 Å, where Pb had 5 O at 2.30 to 2.73 Å. At a charge of +1, it has 5 O at 2.16 to 2.60 Å, where Pb had 5 O at 2.30 to 2.73 Å, and lies 0.4 Å off the site.", "The charge 0 is stable by only 0.01 eV, which is within this method's error, so it may not be stable at all. In the study in r²SCAN, the last hole at a charge of +1 is bound hardly more deeply, if at all, than one that traps itself in the perfect crystal, which gains 0.64 eV with its self-interaction avoided. So it may belong or pass to the host, and that charge may not be stable. In such a compound of Pb, HSE06's gap may be too wide as well as too narrow, and the levels' depths err with it."], "on_the_method": {"known_error": "Only two deep acceptors' levels were checked, which were 0.06 and 0.13 eV deeper than measured."}}, "run_times": {"this_property": ["Our DFT code, r²SCAN single point (27 atoms, 36 k-points): 12 s on 16 vCPUs (AMD EPYC).", "Our DFT code, HSE06 single point with band energies (27 atoms, 18 k-points, bands at 4 k-points): 3.3 min on 16 vCPUs (AMD EPYC).", "Our DFT code, r²SCAN single point with band energies (27 atoms, 60 k-points, bands at 4 k-points): 17 s on 16 vCPUs (AMD EPYC).", "Our DFT code, r²SCAN DFPT Γ-point phonons, permittivity and Born charges with their ground state (27 atoms, 36 k-points, further k-points of its own for the field's response): 1.8 min on 16 vCPUs (AMD EPYC).", "pydefect, finite-size charge corrections, 11 runs: 2 to 3 s each on 4 vCPUs, summing to 27 s.", "Its runs, timed or not, include those on the perfect crystal, and the semilocal search for the defect's structures."]}}